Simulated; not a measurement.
{"film": "amorphous InGaZnO₄", "defect": "an oxygen vacancy", "method": "Plane-wave PAW DFT in VASP 6.6.1, with the potentials In_d, Ga_d_GW, Zn, O and H, at 450 eV, in a periodic amorphous cell of about 72 metal atoms, made self-consistent at the one k-point (¼, ¼, ¼). Each run begins with a rough one in PBEsol, which in a charged cell gives a BRMIX warning, as it starts from neutral atoms. Every run is a single point at a structure that r²SCAN relaxed in our DFT code, in a cell that a learned potential had quenched. A defect's structure is a minimum from a search about one site. It needn't be the lowest there, nor its charge the stable one. The cell has one defect for about 100 O, and a uniform background cancels any charge. Its O are matched to the perfect film's by the least movement, which also names any vacant site, and a distance from the defect is from the nearest of that site and its H. r²SCAN and LAK are meta-GGAs, and HSE06 is a screened hybrid. A quadrupole coupling, as NMR sees it, is C_Q = eQV_zz/h, where V_zz is the largest principal value in size of the electric field gradient at the nucleus, with the atoms at rest and no spin. η is that tensor's asymmetry, from 0 to 1, and near 1 the sign of C_Q means little. Q is 2.85783 for ²H, −25.58 for ¹⁷O, 772 for ¹¹⁵In, 107 for ⁷¹Ga and 122 for ⁶⁷Zn, in mb (Pyykkö, Mol. Phys. 116, 1328, 2018), the last good to 8%. The cores are frozen, so their polarisation is left out. The atoms described are any H, any hydroxyl's O, the nearest metal to any H on metal and, where electrons are trapped, the nearby metal or pair of metals whose spheres gain most s electrons in r²SCAN. Beside an H, those must also match the metals that hold the electrons in our DFT code. If that leaves no O or no metal, the most changed one is added, which is that within 4 Å whose 1s level the defect moves most, up or down. In, Ga and Zn count as bonded to O within 2.65, 2.35 and 2.5 Å, and to H within 2.45, 2.2 and 2.25, and H to O within 1.3.", "film's_making": "The film is modelled by 8 cubic, periodic and stoichiometric cells of 168 atoms, with no surface and no hydrogen of their own. A learned potential cooled each from a melt, at 10 K/ps from 1,900 to 700 K, at no pressure. r²SCAN relaxed the cells to zero pressure, though a cube keeps a shear stress of about 1 GPa, and aged them: it put a vacancy (neutral, and +2) or a proton at each O, or a hydride beside each metal atom, relaxed, undid that and relaxed again, and kept any form that was over 0.04 eV lower with no O–O or metal–metal bond. A wider search can still find lower ones. A sputtered or ALD film isn't made so, and its structure may differ.", "known_errors": "Against PySCF's r²SCAN with all electrons in 11 small molecules, the gradients at In, Ga and Zn were on average 10 to 12% too small with the usual potentials, and 2 to 4% with semicore ones, which free the next s and p shells. With either they were about 4% too small at O, and 3% too large at H. In four cells of amorphous InGaZnO₄, semicore potentials raised In's by 10%, Ga's by 9% and Zn's by 4%. No value here is corrected for that. In five defects' cells with the usual potentials, a cutoff of 600 eV or four k-points moved an element's in r²SCAN by under 1% on average. No larger cell was tried, and no second code has repeated a film.", "lab_check": "Against seven measured couplings of Zn, Ga and O in crystalline oxides and hydroxides, r²SCAN's median miss was 20%, which misses our bar of 15%, LAK's 20% and HSE06's 18%. r²SCAN's were 20 to 26% too small at three Ga, 43% at the one Zn, and up to 17% too large at three O. With semicore potentials, which we tried afterwards, its median miss was 18%. We found none at In or H, or in a film.", "series": "Quadrupole couplings: oxygen vacancies in amorphous InGaZnO₄", "cell": {"name": "cell 5, site 159", "atoms_with_no_defect": "In24 Ga24 Zn24 O96", "side_Å": 12.84, "film's_density_g/cm³": 5.84}, "charge": "0", "metals_about_the_vacant_site_in_the_perfect_film": "Ga2Zn", "atoms_within_4_Å_of_the_defect_or_described_below,_by_their_numbers_in_this_cell,_xyz_in_Å": "the vacant site: 0.00 0.00 0.00; Ga 46: 0.53 -0.88 1.27; Zn 48: -1.62 0.08 -0.28; Ga 38: 1.14 0.91 -0.87; O 111: 1.93 -1.06 -0.39; O 100: 0.27 2.79 -0.55; O 130: -2.27 1.74 0.58; O 151: -0.58 -0.67 2.80; O 97: 2.14 -0.17 2.04; O 158: -2.44 -1.70 0.16; Zn 55: -0.68 2.80 1.26; O 95: 2.59 1.80 0.00; O 160: 0.66 -2.76 1.42; O 101: 1.65 0.78 -2.61; In 3: 1.28 -2.72 -1.41; O 128: -2.92 0.38 -1.82; Ga 30: 2.68 1.61 1.92; O 145: -0.53 -3.63 -1.21; O 119: 1.39 3.01 2.00; In 18: -1.24 -3.66 0.77; O 157: -1.87 -1.97 -2.92", "nuclei": [{"nucleus": "¹⁷O of atom 100", "is": "the most changed O within 4 Å", "neighbours_(and_how_many_O_each_metal_has)": "Ga at 2.05 Å (6 O), Zn at 2.05 Å (5 O), Ga at 2.09 Å (4 O), In at 2.15 Å (5 O)", "from_the_defect_Å": 2.85, "in_the_perfect_film": "Ga at 1.93 Å (6 O), Zn at 1.94 Å (5 O), In at 2.07 Å (5 O)", "moved_from_there_Å": 0.28, "in_the_perfect_film_in_r²SCAN": {"C_Q_MHz": 3.11, "η": 0.99}, "C_Q_MHz": {"r²SCAN": 2.74, "LAK": 2.6, "HSE06": 2.79}, "η": {"r²SCAN": 0.36, "LAK": 0.35, "HSE06": 0.36}}, {"nucleus": "⁶⁷Zn of atom 48", "is": "a metal with a share of the trapped electrons", "neighbours": "O at 1.98, 2.01 and 2.04 Å; nearest metal Ga at 2.82 Å", "from_the_defect_Å": 1.65, "in_the_perfect_film": "O at 1.94, 1.96, 1.97 and 1.99 Å; nearest metal Zn at 3.03 Å", "moved_from_there_Å": 0.29, "s_electrons_gained_in_r²SCAN": 0.03, "in_the_perfect_film_in_r²SCAN": {"C_Q_MHz": 24.2, "η": 0.07}, "C_Q_MHz": {"r²SCAN": 18.6, "LAK": 19.2, "HSE06": 19.2}, "η": {"r²SCAN": 0.62, "LAK": 0.56, "HSE06": 0.56}}], "other_atoms_within_4_Å": {"columns": "the atom (and its neighbours), its distance from the defect in Å, C_Q in MHz in the perfect film in r²SCAN, the same here in r²SCAN, LAK and HSE06, and η here in r²SCAN", "rows": ["Ga 46 (4 O) 1.63 -9.0 7.5 7.6 8.0 0.11", "Ga 38 (4 O) 1.70 21.7 -17.1 17.6 -18.1 0.98", "O 111 (In2Ga2, was In2Ga) 2.24 6.13 3.67 3.43 3.86 0.23", "O 130 (InZn3) 2.92 -2.42 -1.87 -1.81 -2.03 0.66", "O 151 (Ga2Zn) 2.94 5.11 5.29 4.98 5.47 0.77", "O 97 (In2Ga2) 2.96 4.55 4.07 3.95 4.13 0.43", "O 158 (In2GaZn) 2.98 -1.85 2.19 2.08 2.19 0.50", "Zn 55 (5 O) 3.15 22.4 18.7 19.3 18.9 0.28", "O 95 (InGa3) 3.15 -2.92 2.96 2.85 3.02 0.65", "O 160 (In2Ga) 3.17 4.39 4.91 4.62 5.15 0.71", "O 101 (InGaZn) 3.18 5.50 5.60 5.20 5.86 0.80", "In 3 (4 O) 3.32 226 174 171 182 0.81", "O 128 (InGaZn) 3.46 3.95 4.19 4.01 4.30 0.27", "Ga 30 (5 O) 3.67 23.4 22.9 23.0 23.6 0.42", "O 145 (In2Zn) 3.87 3.83 3.85 3.56 4.05 0.38", "O 119 (Ga2Zn2) 3.87 -1.63 -1.60 -1.51 -1.65 0.44", "In 18 (6 O) 3.94 -231 -211 -210 -223 0.41", "O 157 (Ga3) 3.98 5.68 5.63 5.27 5.82 0.47"]}, "run_times": ["r²SCAN ground state, with core levels and field gradients, in VASP, 2 runs (167 to 168 atoms): 502 to 866 s each on 16 vCPUs (AMD EPYC).", "LAK ground state, with core levels and field gradients, in VASP (167 atoms): 861 s on 16 vCPUs (AMD EPYC).", "HSE06 ground state, with core levels and field gradients, in VASP (167 atoms): 3,125 s on 16 vCPUs (AMD EPYC)."]}